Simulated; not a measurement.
{"formula": "Sr2ZnHfS5", "space_group": "Cmc2_1", "property": "spin–orbit splittings at the band edges", "method": {"name": "r²SCAN with spin–orbit coupling", "program": "dft", "known_error": "In our tests on 11 semiconductors with no atom heavier than tellurium, r²SCAN's split-off energies were typically 5% under the measured ones (in Carrier and Wei, arXiv:cond-mat/0403409), while its gaps are usually too narrow, and its spin splittings have had only one test against measurement (Sakano et al., arXiv:1205.3005)."}, "notes": ["The bands, and so the gap, were made self-consistent with spin–orbit coupling, with no atom moved.", "Coordinates of k are in the reciprocal axes of the conventional cell.", "The remaining notes are on the crystal's structure and ground state.", "The gap in r²SCAN is typically 20 to 30% too narrow, by our tests."], "structure": {"cell": {"a": 3.875, "b": 17.241, "c": 12.283}, "sites": [["Sr", "4a", 0, 0.1078, 0], ["Sr", "4a", 0, 0.1255, 0.3705], ["Zn", "4a", 0, 0.4447, 0.237], ["Hf", "4a", 0, 0.2109, 0.6643], ["S", "4a", 0, 0.0612, 0.6338], ["S", "4a", 0, 0.2845, 0.0247], ["S", "4a", 0, 0.3037, 0.3048], ["S", "4a", 0, 0.3539, 0.6794], ["S", "4a", 0, 0.4999, 0.4023]], "relaxed_in": "r²SCAN", "starting_structure": "a calculated one from the Alexandria database"}, "values": {"r²SCAN_gap_without_the_coupling_eV": 1.38, "r²SCAN_gap_with_the_coupling_eV": 1.37, "valence_top_at": "Γ", "conduction_bottom_at": "zone-boundary point k = (0, 1, 0)", "valence_spin_splitting_meV": 0, "valence_spin_splitting_coefficient_α_eV_Å": 0.06, "conduction_spin_splitting_meV": 0, "conduction_spin_splitting_coefficient_α_eV_Å": "under 0.05"}, "ground_state": {"method": "r²SCAN", "program": "dft", "energy_above_hull_meV_per_atom": 24, "magnetic_order": "none"}, "notes_on_the_results": {"notes": ["Without the coupling, the valence edge at Γ has three levels within 225 meV. With it, the second pair of levels there lies 57 meV lower than the first, and the third 241 meV lower. The closest fit to one threefold level has a split-off energy of 65 meV. That doesn't count as a value, since unrelated levels can fit an energy so far under their spread by chance.", "Without the coupling, the conduction edge isn't a threefold level that lies clear of the other bands, so it gets no split-off energy.", "Spins at the valence edge: the band's two branches lie within 1 meV of each other. Near Γ they part by 2αk, with a linear coefficient α of 0.06 eV Å along [0 1 0], under 0.05 along [1 0 0], and next to nothing at right angles to both. The spins turn the opposite way to k as k goes round the point, in Dresselhaus's pattern. Their component along any one axis makes up at most 70% of their squared length, with each direction of k weighted by its splitting squared. Rashba's pattern makes up 4% of the spins' squared length, with the same weights.", "Spins at the conduction edge: the band's two branches lie within 1 meV of each other. Near the zone-boundary point k = (0, 1, 0) they have no splitting that is linear in k, or one with a coefficient under 0.05 eV Å. The fit gives about 0.006, which is too small to be resolved here."]}, "run_times": {"this_property": ["r²SCAN+SOC single point with band energies (18 atoms, 24 k-points, with a search for the band edges over many further k-points): 2.0 min on 16 vCPUs (AMD EPYC)."]}}